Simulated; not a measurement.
{"formula": "Ag2Au6Sn", "space_group": "C2/m", "property": "plasma frequency and Fermi velocity", "method": {"name": "r²SCAN", "program": "The DFT code and BoltzTraP2 26.3.1", "known_error": "In our tests on 28 metals, its plasma frequencies missed the measured ones by 13% in the median and were mostly too high, most of all in the magnets Fe and FeSn, at 1.7 and 2.6 times the measured."}, "notes": ["BoltzTraP2 interpolated the bands from 8170 irreducible k-points. The sums over the Fermi surface are at 300 K, without spin–orbit coupling. The plasma frequency is Drude's, unscreened. All electrons are taken to have one mean free path λ, which isn't calculated. Correlations that make electrons heavier are left out."], "structure": {"cell": {"a": 5.002, "b": 15.079, "c": 4.994, "beta": 119.03}, "sites": [["Ag", "4g", 0, 0.1692, 0], ["Au", "4i", 0.3319, 0, 0.1663], ["Au", "8j", 0.1659, 0.3316, 0.3338], ["Sn", "2c", 0, 0, 0.5]], "relaxed_in": "r²SCAN", "starting_structure": "a calculated one from the Alexandria database"}, "values": {"plasma_frequency_eV": 6.34, "rms_fermi_velocity_1e5_m_per_s": 11.0, "resistivity_times_mean_free_path_1e-16_ohm_m2": 13.9, "lowest_plasma_frequency_eV": 5.75, "highest_plasma_frequency_eV": 6.72, "resistivity_times_mean_free_path_along_best_axis_1e-16_ohm_m2": 12.6, "resistivity_times_mean_free_path_along_worst_axis_1e-16_ohm_m2": 16.6}, "ground_state": {"method": "r²SCAN", "program": "dft", "energy_above_hull_meV_per_atom": 54, "magnetic_order": "none"}, "notes_on_the_results": {"notes": ["The plasma frequency is 6.72 eV at 14° from the normal to the ab plane, 6.50 at 14° from a and 5.75 along b, with a root mean square of 6.34. On their own k-mesh, these sums have 0.23 states per eV and atom at the Fermi level.", "The resistivity times λ is 12.6 × 10⁻¹⁶ Ω m² at 14° from c, 13.2 at 14° from the normal to the bc plane and 16.6 along b, with a harmonic mean of 13.9.", "The remaining notes are on the crystal's structure and ground state.", "Another structure of this formula, one from Alexandria in space group C2/m too but with its atoms arranged differently, lies 9 meV per atom below the crystal."]}, "run_times": {"this_property": ["r²SCAN single point with band energies, 22 runs (9 atoms, 320 k-points): from 10 s (bands at 453 k-points) to 47 s (bands at 817 k-points) on 16 vCPUs, summing to 10 min.", "BoltzTraP2, band interpolation and Boltzmann transport, 4 runs (9 atoms, 6 bands): from 13 s (154 irreducible k-points) to 52 s (2,843 irreducible k-points) on 4 vCPUs (Intel Xeon), summing to 92 s.", "BoltzTraP2, band interpolation and Boltzmann transport (9 atoms, 6 bands, 8,170 irreducible k-points): 3.2 min on 32 vCPUs (AMD EPYC).", "Together these used 4.5 vCPU-hours."]}}